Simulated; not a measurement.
{"formula": "CaY2GaO", "space_group": "P4/mmm", "property": "electric field gradients and quadrupole couplings", "method": {"name": "r²SCAN", "program": "dft", "known_error": "In our tests on 74 crystals, 83 quadrupole couplings of various elements lay typically 10% from the measured ones, and within 25% four times in five, though small ones can be far off."}, "notes": ["The gradients are for atoms at rest. Vzz is the tensor's principal value of largest size. A coupling is the size of eQVzz/h, for the isotope's tabulated quadrupole moment Q (Stone, IAEA, INDC(NDS)-0833, 2021)."], "caution": "Some of these results are doubtful; see the notes after them.", "values": {"sites": {"Ca": {"Vzz_1e21_V_per_m2": -2.4, "asymmetry": 0.0, "isotope": "43Ca", "quadrupole_coupling_size_MHz": 2.37, "highest_NQR_line_MHz": 0.507}, "Y": {"Vzz_1e21_V_per_m2": -5.65, "asymmetry": 0.8}, "Ga": {"Vzz_1e21_V_per_m2": -0.01}, "O": {"Vzz_1e21_V_per_m2": -0.46, "asymmetry": 0.0, "isotope": "17O", "quadrupole_coupling_size_MHz": 0.286, "highest_NQR_line_MHz": 0.086}}}, "structure": {"cell": {"a": 4.711, "c": 4.671}, "sites": [["Ca", "1a", 0, 0, 0], ["Y", "2e", 0, 0.5, 0.5], ["Ga", "1c", 0.5, 0.5, 0], ["O", "1b", 0, 0, 0.5]], "relaxed_in": "r²SCAN", "starting_structure": "a calculated one from the Alexandria database"}, "ground_state": {"method": "r²SCAN", "program": "dft", "energy_above_hull_meV_per_atom": 78, "magnetic_order": "none"}, "notes_on_the_results": {"notes": ["At Ga, a coarser mesh of k-points changes the gradient by 50%.", "By Löwdin's projections, Ga's p orbital along the axis of Vzz holds 0.91 electrons, and the two across it 0.93 each on average. These counts move charge from anions to cations, so they compare only between sites with like neighbours, and to about 0.03 electron. In our tests an imbalance of under 0.2 electron followed the gradient poorly.", "At Ca, Y and O, a coarser mesh of k-points may change the gradient by up to a quarter, or by 0.04 × 10²¹ V/m² where it is small.", "At Ga the asymmetry comes out as 0.00, with Vzz along c, and 69Ga's coupling and highest NQR line as 0.054 and 0.027 MHz. Only Vzz is given as a value, and it shows only that the gradient is near zero, since in a metal so small a one may be mostly the k-mesh's noise."]}, "run_times": {"this_property": ["r²SCAN single point with electric field gradients, 2 runs (5 atoms): 20 s (1,764 k-points) and 34 s (3,920 k-points) on 4 vCPUs (Intel Xeon).", "r²SCAN single point (5 atoms, 864 k-points): 16 s on 4 vCPUs (Intel Xeon).", "Together these used 4.7 vCPU-minutes."]}}